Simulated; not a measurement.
{"formula": "SrScIr4", "space_group": "F-43m", "property": "optical response and colour of a metal", "method": {"name": "r²SCAN", "program": "dft", "known_error": "In our tests on 21 metals, its reflectance near 633 nm missed the measured one by 4 percentage points in the median, but by 19 to 28 in copper, TiN and AuAl₂, and in an earlier test by 38 in VN."}, "notes": ["The spectrum is that of independent particles, without local fields or spin–orbit coupling. The free electrons' damping isn't calculated, but taken as 0.1 eV. The transitions between bands are smeared by 0.1 eV, and their lifetimes, which would smooth peaks and dips, are left out.", "A reflectance is a flat surface's at normal incidence, and the colour is that of its mirror reflection in daylight. They and ε are means over polarisations. The film is free-standing and has that mean ε, and the sunlight is AM1.5G. The sphere is far smaller than the wavelength, and a value for a range is a mean over photon energy. The dip is the lowest clear local minimum from 390 to 750 nm, and its place is only rough.", "The lowest plasmon is taken as the first energy at which ε₁ rises through zero with an ε₂ under 2, or under 5 if that zero is sharp. The strongest peak of energy loss can lie far higher. Over 8 eV ε₁ often grazes zero, so the plasmon can be many eV wide, and another zero could have counted. Its energy hasn't been tested against measurement."], "values": {"unscreened_plasma_energy_of_free_electrons_eV": 3.43, "lowest_plasmon_eV": 19.62, "interband_onset_eV": null, "reflectance_percent": {"450 nm": 74, "550 nm": 72, "633 nm": 70, "650 nm": 70}, "permittivity_at_633_nm": {"ε1": -12, "ε2": 42}, "dip_in_reflectance": {"wavelength_nm": 520, "reflectance_percent": 68}, "interband_ε2": {"0.5 eV": 57, "0.75 eV": 68, "1 eV": 55, "1.25 eV": 54, "1.5 eV": 62, "2 eV": 43, "3 eV": 10, "5 eV": 5.6}, "plasmonic_quality_−ε1/ε2_at_633_nm": 0.28, "colour_CIELAB": {"L*": 88, "a*": 2, "b*": -2, "C*": 2}, "sunlight_absorbed_by_an_opaque_piece_percent": 31, "daylight_through_a_10_nm_film_percent": 11, "absorption_of_a_small_sphere_in_water_um2_per_um3": {"400 to 700 nm": 9.4, "700 to 1350 nm": 2.4}, "mean_interband_ε2_from_800_to_2500_nm": 59}, "structure": {"cell": {"a": 7.528}, "sites": [["Sr", "4a", 0, 0, 0], ["Sc", "4c", 0.25, 0.25, 0.25], ["Ir", "16e", 0.6247, 0.6247, 0.6247]], "relaxed_in": "r²SCAN", "starting_structure": "a calculated one from the Alexandria database"}, "ground_state": {"method": "r²SCAN", "program": "dft", "energy_above_hull_meV_per_atom": 112, "magnetic_order": "none"}, "notes_on_the_results": {"notes": ["The mean ε₁ first rises through zero at 0.42 eV, but with an ε₂ of 73 that is too damped to count as a plasmon. The lowest zero that is sharp, or has little loss, is the plasmon at 19.62 eV.", "Up to 8 eV, the mean ε₂ of the transitions between bands has a local peak of 5.8 at 6.4 eV. It is already over 1 at 0.3 eV, the lowest energy that is looked at, so no onset is given. A clear window, in which it stays under 1 just above the plasmon, is looked for only where the plasmon lies under 5 eV.", "The absorption of a small sphere of it in water has no strong, clear peak between 0.5 and 5 eV, but rises to 96 μm² per μm³ by 5 eV. The sphere's plasmon needs ε₁ near −3.5 and a small ε₂."]}, "run_times": {"this_property": ["r²SCAN single point with independent-particle optics (6 atoms, 8×8×8 k-mesh, 108 bands, k·p interpolation between the k-points): 52 s on 4 vCPUs (Intel Xeon)."]}}